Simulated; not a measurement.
{"property": "core-level binding energies and their shifts (XPS)", "surface": "amorphous InGaZnO₄ with 6.9 OH per nm²", "species": "MoF6 (molybdenum hexafluoride), adsorbed whole. Its Mo is bonded to 1 O of the surface; 2 of its F are each bonded to 1 In of the surface. It accepts 2 hydrogen bonds. Within the slab 1 In–O, 1 Zn–O and 1 O–H bonds opened and 1 Zn–O and 1 O–H bonds formed.", "structure_from": "r²SCAN+rVV10 in our DFT code relaxed it, after a search with a learned potential. It's the lowest structure found in which the adsorbate stays whole, but the search also met a lower product of a reaction. In that functional it lies at -2.34 eV from the clean slab and the free adsorbate.", "series": ["Core levels after adsorption of compounds of Mo on amorphous InGaZnO₄ with 6.9 OH per nm², changing the ligands", "Core levels after adsorption of the compounds MF6 on amorphous InGaZnO₄ with 6.9 OH per nm², changing the central atom M", "Core levels after adsorption of MoF6 on hydroxylated amorphous oxides, changing the oxide"], "slab": "The slab was cut from a glass that the learned potential PET-MAD-S 1.6 quenched from the melt, and that r²SCAN+rVV10 relaxed to zero stress. Its lower part is held, and carries three split water molecules. That potential placed the water, and annealed the slab, and r²SCAN+rVV10 then chose among several forms. Here its cell has 55 O, 12 Zn, 12 In, 12 Ga, 14 H, Mo and 6 F in all, on 1.16 nm², which makes 0.86 of the added species per nm². This is one patch of 1.2 nm² of one glass, whose sites differ from each other and from other patches'. The clean face is metastable, as a rearranged form of a slab of 105 atoms lies about 0.4 eV lower in r²SCAN+rVV10.", "definition": "A binding energy is the energy that takes one electron out of that atom's core shell, with the other electrons relaxed and the nuclei held, as in the main line of an X-ray photoelectron spectrum (XPS). It counts from the clean face's vacuum level, with the substrate's own lines held where they are on the clean face, as spectra are aligned in practice. A measured spectrum counts from the sample's Fermi level, and so lies several eV lower, so it's the distances between the lines here, the substrate's included, that compare with one. A shift is this line less the other, so that a positive one is a higher binding energy. Its initial-state part is the change in the depth of the shell's Kohn–Sham level without a hole, and its final-state part is the rest, which is negative where the hole is better screened. Satellites, multiplets and vibrations are left out.", "method": "Plane-wave PAW DFT in VASP 6.6.1, in r²SCAN, HSE06 and PBEsol, all on that one structure, with a cutoff of 450 eV, real-space projectors, Gaussian smearing of 0.05 eV, the Γ point, and the Coulomb kernel cut off across the vacuum. The PAW files are O, Zn, In_d, Ga_d, H, Mo_sv and F. Each energy is the difference of two self-consistent total energies, with and without the hole (ΔSCF). The hole is spherical and has no spin, and the rest of the core is frozen. The runs have no spin. The electron leaves the slab. Our own classical correction turns the thin slab, with a hole in every cell, into a thick solid with one hole. It treats the hole as a charge in a layered dielectric (after Komsa and Pasquarello, Phys. Rev. Lett. 110, 095505, 2013), whose permittivity is the slab's own answer to a field in r²SCAN. With a hole the bands' fillings are held, with few or no empty bands, so VASP's warnings of too few bands and of their order are expected. The energy is minimised until a step gains under 3 meV, or for at most 16 steps (twice, if those still gain over 30), in PBEsol from the ground state's orbitals, and then in each other functional from the last one's. That aims at the state which grows out of the ground state, though where the hole pulls an empty level down, electrons can drift into it. Charges are Bader's, from critic2, and count the hole's own. They're only a rough guide to a shift, since a hole makes its atom's basin swell, and the border between two atoms of one element moves easily. So a species' gain of Bader electrons overstates what the hole draws from the slab, most of all where its atom is bonded to the surface. A bond here is a distance within about 0.4 Å of the sum of two covalent radii.", "scale": "", "known_errors": "Our lab check was on OH, water and small molecules on oxides, half of them on TiO₂. r²SCAN missed 14 measured shifts between two lines of one element in one sample by 0.30 eV on average, or 11% of their mean size (HSE06 by 0.31 eV and PBEsol by 0.29 eV), and by 1.1 at most, and had the right sign in 14 of the 14 of 0.2 eV or more. It missed 4 distances between lines of unlike elements by 0.34 eV on average, or 0.16% (HSE06 by 0.26 eV and PBEsol by 0.53 eV), and by 0.5 at most. That met our own marks. It had no case like this one, with such a species on this sort of substrate, so these values' errors may be larger. A transition metal's own line in a compound is less sure: r²SCAN missed 6 measured shifts of Ti, Cr, Fe and Co between gases by 0.45 eV on average, or 18% (HSE06 by 0.30 eV). The scale of Mo, In, Zn and Ga is set in a metallic crystal, and carries over to other materials less well. On such scales r²SCAN's binding energies of gases were off from measurements by -0.1 to +0.1 eV for Sn, -1.2 to -0.3 eV for Ti, -1.1 to -0.3 eV for Cr, +0.3 to +0.4 eV for Fe and +0.2 to +0.9 eV for Co (at most 0.3%), and no other element was tested. A distance between such a line and another element's has that error too, and shifts between like compounds should be surer. On the molecules by which we chose the PAW files, r²SCAN's shifts differed on average from those of all-electron PySCF, whose whole core relaxes, by 0.17 eV for Mo (3%; 4 molecules; 0.04 eV in the final-state part alone), 0.03 eV for F (3%; 8 molecules; 0.01 eV in the final-state part alone), 0.04 eV for In (2%; 3 molecules; 0.08 eV in the final-state part alone), 0.03 eV for O (2%; 8 molecules; 0.05 eV in the final-state part alone), 0.14 eV for Zn (6%; 3 molecules; 0.29 eV in the final-state part alone) and 0.04 eV for Ga (2%; 4 molecules; 0.29 eV in the final-state part alone). In tests on a few insulators and semiconductors, a line moved by 0.03 eV on average and 0.16 at most with the holes twice as far apart, at the same coverage (21 holes, in PBEsol); by 0.03 eV on average and 0.10 at most with a thicker slab (9 holes, in PBEsol); by 0.01 eV on average and 0.08 at most with a finer k-mesh (15 holes, in PBEsol); by 0.03 eV on average and 0.13 at most with a cutoff of 600 eV and exact projectors (9 holes, in r²SCAN). Between our thin slabs of one compound, the distance of the substrate's own lines from each other varies by up to about 0.4 eV (0.7 in SrTiO₃). No shift of a surface species from a free molecule was checked against measurements, and such a one also has the error of the face's vacuum level. The lines are for this coverage, and include the field of the species in the other cells. In three PBEsol tests outside metals, a quarter of the coverage moved a line by 0.14 to 0.37 eV, or 14 to 27% of the species' change to the vacuum level. A line also depends on its structure: bonds 0.02 Å shorter moved one molecule's Hf 4f by 0.22 eV.", "not_calculated": "The lines of 1 further sort of atom in or beside the species.", "substrate": {"about": "Its own lines are of a hole on one atom near the clean slab's middle, which is only 5 Å under its outermost atoms, moved by their initial-state shifts to the mean of that element's atoms there.", "binding_energy_eV": {"In 3d5/2": {"r²SCAN": 448.97, "HSE06": 449.05, "PBEsol": 448.82}, "Ga 2p3/2": {"r²SCAN": 1121.72, "HSE06": 1121.84, "PBEsol": 1121.49}, "Zn 2p3/2": {"r²SCAN": 1025.85, "HSE06": 1025.97, "PBEsol": 1025.75}, "O 1s": {"r²SCAN": 534.55, "HSE06": 534.54, "PBEsol": 534.64}}, "standard_deviation_of_those_atoms'_levels_in_r²SCAN_eV": {"In": 0.35, "Ga": 0.36, "Zn": 0.21, "O": 0.43}, "electronic_permittivity_in_the_slab's_middle_in_r²SCAN": 4.0, "change_of_the_vacuum_level_from_the_clean_face's_in_r²SCAN_eV": 1.17}, "lines": [{"line": "Mo 3d5/2", "atom": "Mo1", "which_is": "Mo in MoF6, bonded to 6 F, and to O of the surface", "atoms_like_it_with_itself": 1, "bond_lengths_ang": {"F": [1.84, 1.87, 1.92, 1.95, 2.04, 2.09], "surface O": [1.75]}, "height_over_the_clean_face's_outermost_heavy_atom_ang": 1.0, "rerun": "So r²SCAN and HSE06 were run again from r²SCAN's own ground state, which stops sooner, with less of that transfer, and those are the values here. Where a transfer is real, the first value may be the better one. PBEsol's correction for the images takes the new dipole too. At first r²SCAN gave 238.69 eV.", "doubt": "Its energy was slow to settle, probably as electrons drifted into a level that the hole pulls down. So every functional's value may include some or all of that transfer, and a measured line may be split, or lie higher. The functionals differ by over 1 eV, which is far more than usual.", "binding_energy_eV": {"r²SCAN": 238.89, "HSE06": 240.05, "PBEsol": 238.2}, "shifts": [{"from": "free MoF6's Mo bonded to 6 F", "eV": {"r²SCAN": -4.78, "HSE06": -4.78, "PBEsol": -4.71}, "initial-state_part_in_r²SCAN_eV": -2.43, "final-state_part_in_r²SCAN_eV": -2.35}], "in_r²SCAN": {"bader_charge_without_and_with_the_hole_e": [3.07, 2.75], "species'_gain_of_bader_electrons_with_the_hole": 0.73, "correction_for_the_hole's_images_already_included_eV": 2.76}}, {"line": "F 1s", "atom": "F2", "which_is": "F in MoF6, bonded to Mo, and to In of the surface", "atoms_like_it_with_itself": 2, "bond_lengths_ang": {"Mo": [2.09], "surface In": [2.18]}, "height_over_the_clean_face's_outermost_heavy_atom_ang": 0.1, "binding_energy_eV": {"r²SCAN": 689.41, "HSE06": 689.45, "PBEsol": 689.3}, "shifts": [{"from": "free MoF6's F bonded to Mo", "eV": {"r²SCAN": -3.74, "HSE06": -3.76, "PBEsol": -3.79}, "initial-state_part_in_r²SCAN_eV": -2.63, "final-state_part_in_r²SCAN_eV": -1.11}], "in_r²SCAN": {"bader_charge_without_and_with_the_hole_e": [-0.7, -0.02], "species'_gain_of_bader_electrons_with_the_hole": 0.2, "range_of_the_like_atoms'_initial-state_shifts_from_this_one_eV": [0.0, 0.26], "correction_for_the_hole's_images_already_included_eV": 2.88}}, {"line": "F 1s", "atom": "F3", "which_is": "F in MoF6, bonded to Mo", "atoms_like_it_with_itself": 4, "bond_lengths_ang": {"Mo": [1.92]}, "hydrogen_bonds": ["accepted from O, 2.08 Å from the H"], "height_over_the_clean_face's_outermost_heavy_atom_ang": 0.8, "binding_energy_eV": {"r²SCAN": 689.51, "HSE06": 689.62, "PBEsol": 689.46}, "shifts": [{"from": "free MoF6's F bonded to Mo", "eV": {"r²SCAN": -3.63, "HSE06": -3.59, "PBEsol": -3.63}, "initial-state_part_in_r²SCAN_eV": -2.5, "final-state_part_in_r²SCAN_eV": -1.13}], "in_r²SCAN": {"bader_charge_without_and_with_the_hole_e": [-0.62, 0.03], "species'_gain_of_bader_electrons_with_the_hole": 0.25, "range_of_the_like_atoms'_initial-state_shifts_from_this_one_eV": [-0.2, 0.23], "correction_for_the_hole's_images_already_included_eV": 2.97}}, {"line": "In 3d5/2", "atom": "In4", "which_is": "surface In bonded to 4 O, and to 2 F of the species", "atoms_like_it_with_itself": 1, "bond_lengths_ang": {"O": [2.03, 2.1, 2.18, 2.25], "species F": [2.18, 2.26]}, "height_over_the_clean_face's_outermost_heavy_atom_ang": -1.3, "binding_energy_eV": {"r²SCAN": 449.71, "HSE06": 449.84, "PBEsol": 449.52}, "shifts": [{"from": "the substrate's own line", "eV": {"r²SCAN": 0.74, "HSE06": 0.79, "PBEsol": 0.7}, "initial-state_part_in_r²SCAN_eV": 0.39, "final-state_part_in_r²SCAN_eV": 0.35}], "in_r²SCAN": {"bader_charge_without_and_with_the_hole_e": [2.02, 2.48], "correction_for_the_hole's_images_already_included_eV": 2.68}}, {"line": "O 1s", "atom": "O5", "which_is": "surface O bonded to Zn, and to Mo of the species", "atoms_like_it_with_itself": 1, "bond_lengths_ang": {"Zn": [2.05], "species Mo": [1.75]}, "height_over_the_clean_face's_outermost_heavy_atom_ang": -0.2, "rerun": "So r²SCAN and HSE06 were run again from r²SCAN's own ground state, which stops sooner, with less of that transfer, and those are the values here. Where a transfer is real, the first value may be the better one. PBEsol's correction for the images takes the new dipole too. At first r²SCAN gave 536.21 eV.", "doubt": "Its energy was slow to settle, probably as electrons drifted into a level that the hole pulls down. So every functional's value may include some or all of that transfer, and a measured line may be split, or lie higher. ", "binding_energy_eV": {"r²SCAN": 536.35, "HSE06": 536.53, "PBEsol": 536.31}, "shifts": [{"from": "the substrate's own line", "eV": {"r²SCAN": 1.8, "HSE06": 1.99, "PBEsol": 1.67}, "initial-state_part_in_r²SCAN_eV": 1.67, "final-state_part_in_r²SCAN_eV": 0.13}], "in_r²SCAN": {"bader_charge_without_and_with_the_hole_e": [-0.96, -0.65], "correction_for_the_hole's_images_already_included_eV": 2.91}}, {"line": "Zn 2p3/2", "atom": "Zn6", "which_is": "surface Zn bonded to 4 O", "atoms_like_it_with_itself": 1, "bond_lengths_ang": {"O": [1.83, 1.92, 2.05, 2.24]}, "height_over_the_clean_face's_outermost_heavy_atom_ang": -1.1, "binding_energy_eV": {"r²SCAN": 1026.95, "HSE06": 1027.12, "PBEsol": 1026.77}, "shifts": [{"from": "the substrate's own line", "eV": {"r²SCAN": 1.1, "HSE06": 1.15, "PBEsol": 1.02}, "initial-state_part_in_r²SCAN_eV": 0.9, "final-state_part_in_r²SCAN_eV": 0.2}], "in_r²SCAN": {"bader_charge_without_and_with_the_hole_e": [1.33, 1.93], "correction_for_the_hole's_images_already_included_eV": 2.73}}, {"line": "O 1s", "atom": "O7", "which_is": "surface O bonded to 2 H and 2 Zn", "atoms_like_it_with_itself": 1, "bond_lengths_ang": {"H": [1.0, 1.01], "Zn": [2.09, 2.24]}, "hydrogen_bonds": ["donated to O, 1.67 Å from the H", "donated to F, 1.62 Å from the H"], "height_over_the_clean_face's_outermost_heavy_atom_ang": -0.1, "binding_energy_eV": {"r²SCAN": 538.46, "HSE06": 538.53, "PBEsol": 538.3}, "shifts": [{"from": "the substrate's own line", "eV": {"r²SCAN": 3.92, "HSE06": 3.99, "PBEsol": 3.65}, "initial-state_part_in_r²SCAN_eV": 2.24, "final-state_part_in_r²SCAN_eV": 1.68}], "in_r²SCAN": {"bader_charge_without_and_with_the_hole_e": [-1.35, null], "correction_for_the_hole's_images_already_included_eV": 2.83}}], "agreement_of_the_functionals": {"shifts_whose_sign_they_agree_on": 7, "shifts_whose_sign_they_disagree_on": 0, "their_mean_span": "0.15 eV, or 5% of the shifts' mean size"}, "clean_face's_top_atoms'_binding_energies_in_r²SCAN_eV": ["O bonded to H, Ga and In, 2.7 Å deep: 535.99", "O bonded to H, Ga and In, 0.3 Å deep: 537.20", "Zn bonded to 4 O, 1.8 Å deep: 1026.25", "In bonded to 5 O, 1.4 Å deep: 449.67", "O bonded to H and Ga, 0.0 Å deep: 536.09", "O bonded to H and Ga, 0.4 Å deep: 536.46", "O bonded to H and 2 Zn, 1.8 Å deep: 536.45", "O bonded to H, In and Zn, 0.5 Å deep: 535.83"], "structure": {"about": "In Å, with z along the outward normal. The atoms with lines are numbered, and the rest of the species and the slab's nearest atoms follow.", "cell_ang": [[10.829, 0.0, 0.0], [0.318, 10.751, 0.0], [0.0, 0.0, 25.0]], "atoms": ["Mo1 0.00 0.00 0.00", "F2 -1.05 1.57 -0.90", "F3 1.66 -0.93 -0.20", "In4 0.10 2.72 -2.35", "O5 -0.70 -0.96 -1.29", "Zn6 -2.05 -2.22 -2.17", "O7 -3.38 -0.74 -1.15", "F -1.80 0.07 0.74", "F 0.49 1.43 1.10", "F 0.05 -1.14 1.44", "F 1.18 1.03 -1.30", "H -2.91 -0.40 -0.34", "H -4.34 -0.98 -0.95", "O -2.49 -3.94 -1.72", "O -1.98 -1.08 -3.72", "O -0.04 1.34 -3.83", "H 1.40 -1.93 -2.01", "Zn -3.17 0.38 -2.91", "O -0.61 4.44 -1.38", "O 2.15 3.46 -2.28", "O -0.52 4.11 -4.01", "Zn 0.00 -0.53 -3.56", "H 2.61 3.18 -1.48", "O -5.85 -1.59 -1.30", "O 1.06 -2.07 -2.90", "H -6.60 -1.11 -0.93", "H 0.36 7.29 -3.30", "H -1.10 4.41 -0.55", "O -4.46 -2.89 -3.57", "O -2.74 2.17 -3.12", "O -0.26 6.68 -3.77", "Ga -4.25 -4.24 -2.33", "O -4.95 0.10 -3.58", "Ga -5.63 -1.52 -3.12", "Ga -1.35 5.42 -2.85"]}, "run_times": ["the ground state of a slab in VASP, in PBEsol and then r²SCAN and then HSE06, with its answer to a field (112 atoms): 1,891 s on 16 vCPUs (AMD EPYC).", "a core hole of a slab in VASP, in PBEsol and then r²SCAN and then HSE06, 7 runs (112 atoms): 1,269 to 2,668 s each on 16 vCPUs (AMD EPYC, Intel Xeon).", "a core hole of a slab in VASP, in r²SCAN and then HSE06, 2 runs (112 atoms): 1,756 to 2,922 s each on 16 vCPUs (AMD EPYC)."]}